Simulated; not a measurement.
{"formula": "Mg2Ir2Si", "space_group": "Immm", "property": "electron–phonon coupling and superconductivity", "method": {"name": "An attempt at harmonic phonons and their coupling to the electrons by linear response in r²SCAN, without spin–orbit coupling", "program": "dft", "known_error": "In our tests, several metals that have been made had an imaginary phonon in PBEsol, and of the 48 that didn't, three had one in r²SCAN."}, "structure": {"cell": {"a": 3.659, "b": 5.501, "c": 8.225}, "sites": [["Mg", "4i", 0, 0, 0.2955], ["Ir", "4g", 0, 0.2619, 0], ["Si", "2b", 0, 0.5, 0.5]], "relaxed_in": "r²SCAN", "starting_structure": "a calculated one from the Alexandria database"}, "values": {"electron_phonon_coupling_lambda": null, "superconducting_temperature_K": null}, "ground_state": {"method": "r²SCAN", "program": "dft", "energy_above_hull_meV_per_atom": 12, "magnetic_order": "none"}, "notes_on_the_results": {"notes": ["No value is given. In r²SCAN it has an imaginary harmonic phonon, of 7.7i meV at q = (0.5, 0.5, 0) in the reciprocal axes of the cell that is given. The crystal may distort, or be held by its atoms' own motion, or the functional may be wrong. In that phonon, Si has 51% of the atoms' mean square displacement, Ir 37% and Mg 12%. That displacement is 51% along b, 37% along a and 12% along c. Of the mean square motion between Si and its nearest neighbours (Ir), 2% is along the bonds and the rest across them. Spin–orbit coupling is left out, which may matter with Ir.", "The remaining notes are on the crystal's structure and ground state.", "The crystal lies 12 meV per atom above another structure of this formula, one from our own calculations in space group C2/m."]}, "run_times": {"this_property": ["r²SCAN single point, 2 runs (5 atoms): 6 s (128 k-points) and 14 s (1,080 k-points) on 4 vCPUs (Intel Xeon).", "r²SCAN relaxation (5 atoms, 576 k-points, 4 steps): 16 s on 4 vCPUs (Intel Xeon).", "r²SCAN DFPT electron–phonon coupling with its ground state, Boltzmann resistivity and Eliashberg equations, stopped early after an imaginary phonon (5 atoms, 432 k-points, 16-point q-mesh): 1.7 min on 60 vCPUs (Intel Xeon).", "Together these used 1.8 vCPU-hours."]}}